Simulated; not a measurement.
{"formula": "Ac2Sn2O7", "space_group": "Fd-3m", "property": "band gap", "method": {"name": "HSE06, without phonons or spin–orbit coupling, but for the values that name the coupling", "program": "dft", "known_error": "In our tests on 31 oxides and halides of Zn, Cd, Ga, In, Ge, Sn or Sb, HSE06's gap was nearly always narrower than the measured one, by 0.55 eV on average."}, "notes": ["The change that spin–orbit coupling makes to the gap is from HSE06 made self-consistent with it."], "structure": {"origin_choice": 2, "cell": {"a": 10.928}, "sites": [["Ac", "16c", 0, 0, 0], ["Sn", "16d", 0.5, 0.5, 0.5], ["O", "8a", 0.125, 0.125, 0.125], ["O", "48f", 0.4239, 0.125, 0.125]], "relaxed_in": "r²SCAN", "starting_structure": "a calculated one from the Alexandria database"}, "values": {"band_gap_eV": 3.91, "gap_type": "direct", "valence_top_at": "Γ", "conduction_bottom_at": "Γ", "least_direct_gap_eV": 3.91, "band_gap_with_spin_orbit_eV": 3.77, "least_direct_gap_with_spin_orbit_eV": 3.77}, "ground_state": {"method": "r²SCAN", "program": "dft", "energy_above_hull_meV_per_atom": 0, "band_gap_eV": 3.06, "band_gap_with_spin_orbit_eV": 2.92, "magnetic_order": "none"}, "run_times": {"this_property": ["HSE06 single point with band energies (22 atoms, 16 k-points, bands at 2 k-points): 23 s on 32 vCPUs (Intel Xeon).", "HSE06 single point (22 atoms, 16 k-points): 25 s on 16 vCPUs (Intel Xeon).", "HSE06+SOC single point (22 atoms, 16 k-points): 5.1 min on 32 vCPUs (Intel Xeon).", "Together these used 3.0 vCPU-hours."]}}